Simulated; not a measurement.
{"formula": "Ba2Hf3O8", "space_group": "C2/m", "property": "large polarons", "method": {"name": "r²SCAN, by Fröhlich's model and Feynman's solution of it, from the band masses, the Born charges and the vibrations at Γ", "program": "dft", "known_error": "In our tests on six simple semiconductors and halides, the electrons' coupling lay within 20% of the value that follows from measurements in five (listed by Devreese, arXiv:cond-mat/0004497) and was half of it in CuCl (whose measured phonon we took from memory), and holes, edges of d or f bands and compounds of Pb, Bi or Po weren't tested."}, "notes": ["Spin–orbit coupling is left out. Where an edge is made of the levels of Hf, other than s levels, it can change that carrier's mass severalfold, and the other values change with the mass.", "Masses are in electron masses, at the polar phonons' energy from each band edge, and α is the Fröhlich coupling. The model leaves out short-range forces, which can trap a carrier whatever its α.", "Here k is in the reciprocal vectors of the cell that is given.", "The remaining notes are on the crystal's structure and ground state.", "The gap in r²SCAN is typically 20 to 30% too narrow, by our tests."], "caution": "Some of these results are doubtful; see the notes after them.", "structure": {"cell": {"a": 12.556, "b": 6.561, "c": 5.521, "beta": 110.33}, "sites": [["Ba", "4i", 0.2811, 0, 0.8343], ["Hf", "2a", 0, 0, 0], ["Hf", "4h", 0, 0.2616, 0.5], ["O", "4i", 0.0907, 0, 0.402], ["O", "4i", 0.3995, 0, 0.5268], ["O", "8j", 0.0947, 0.2153, 0.8855]], "relaxed_in": "r²SCAN", "starting_structure": "a calculated one from the Alexandria database"}, "values": {"electron_frohlich_coupling": 2.87, "electron_polaron_binding_meV": 189, "electron_polaron_mass_m_e": 1.5, "hole_frohlich_coupling": null, "hole_polaron_binding_meV": null, "hole_polaron_mass_m_e": null, "mean_longitudinal_polar_phonon_meV": 63}, "ground_state": {"method": "r²SCAN", "program": "dft", "energy_above_hull_meV_per_atom": 104, "magnetic_order": "none"}, "notes_on_the_results": {"notes": ["ε∞ is 3.63 and ε₀ is 15.6, and 1/ε∞ − 1/ε₀, as a mean over directions, is 0.211. The longitudinal polar modes that screen most lie between 40 and 79 meV.", "Electrons, at Γ: the conductivity mass is 0.74, and α uses ⟨√m⟩² = 0.84. Summed over the polar modes, α is 2.87, and with a mean phonon of 63 meV the length √(ħ/2mω) is 8.5 Å. The polaron is bound by 189 meV, and its mass is 1.5. With the band's anisotropy, the coupling is taken to add to the polaron's mass as α = 3.29 would in a round band. By direction and band, the masses run from about 0.41 to 2.1 or more, so one mass stands for them only roughly.", "Holes, at a point near k = (0, 0.42, 0): the conductivity mass is 2.9, and α uses ⟨√m⟩² = 3.5. Summed over the polar modes, α is 5.89, and with a mean phonon of 64 meV the length √(ħ/2mω) is 4.1 Å. The polaron is bound by 419 meV, and its mass is 40. With the band's anisotropy, the coupling is taken to add to the polaron's mass as α = 6.98 would in a round band. By direction and band, the masses run from about 1.5 to 11 or more, so one mass stands for them only roughly. The polaron's binding and mass are unsure, since so strongly coupled a carrier may well trap itself and hop, which a large polaron's model doesn't describe. None of these numbers for the holes counts as a value, since in r²SCAN another valley at a point near k = (0.19, 0.49, −0.49), or a flat stretch of the band, lies within 0.05 eV of their edge, and the model leaves that out."]}, "run_times": {"this_property": ["r²SCAN DFPT Γ-point phonons, permittivity and Born charges with their ground state (13 atoms, 48 k-points, further k-points of its own for the field's response): 4 s on one H100 GPU.", "r²SCAN single point with band energies, 2 runs (13 atoms, 48 k-points): 12 s (bands at 105 k-points) and 18 s (bands at 197 k-points) on 16 vCPUs (AMD EPYC).", "r²SCAN single point with band energies, 6 runs (13 atoms, 48 k-points): from 10 s (bands at 1 k-point) to 14 s (bands at 30 k-points) on 4 vCPUs (AMD EPYC), summing to 74 s.", "Together these used 13 vCPU-minutes and 4 s of an H100."]}}